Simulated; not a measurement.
{"formula": "Ba6O5F", "space_group": "C2/m", "property": "lattice thermal conductivity", "of": {"temperature_K": 600}, "method": {"name": "the phonons' Boltzmann equation with three-phonon, four-phonon and isotope scattering but none by electrons, and wave-like tunnelling between branches, on forces from r²SCAN", "program": "The DFT code, phono3py 4.13 and FourPhonon 1.3, with our own scripts for the force constants", "known_error": "In our tests near 300 K, some in PBEsol, crystals that were too anharmonic for this method or had imaginary modes came out at 0.3 to 4 times the measured value."}, "notes": ["The crystal is taken as perfectly ordered, and any mixing of its elements on one kind of site, as in a solid solution, would usually lower the conductivity, and greatly if their masses differ widely.", "In r²SCAN the crystal has no gap, or one of under 0.1 eV. Heat that electrons carry, which is most of a good metal's, is left out, and so is their scattering of phonons. In our test, InAs, InSb and black phosphorus, whose calculated gaps are under 0.1 eV, came within 13% of their measured conductivities. Cu, TiC and θ-TaN came within 15% of the lattice's part in published calculations that have that scattering, but W was 4 times as high. Al was about 2 to 3.5 times as high as published even without it. TiN, HfN, TaC and NbC, which were checked for their high values, were 4 to 9 times as high as published lattice parts.", "An element's sites are numbered in the order in which the structure lists them.", "The supercells' electrons are smeared by 0.2 eV, which weakens any anomaly that comes from the Fermi surface.", "Wavevectors q are in the reciprocal axes of the conventional cell."], "caution": "Some of these results are doubtful; see the notes after them.", "structure": {"cell": {"a": 6.778, "b": 11.761, "c": 6.774, "beta": 109.51}, "sites": [["Ba", "4i", 0.2412, 0, 0.7593], ["Ba", "8j", 0.2433, 0.1723, 0.2468], ["O", "2a", 0, 0, 0], ["O", "4g", 0, 0.3309, 0], ["O", "4h", 0, 0.1661, 0.5], ["F", "2d", 0, 0.5, 0.5]], "relaxed_in": "r²SCAN", "starting_structure": "a calculated one from the Alexandria database"}, "values": {"conductivity_W_per_m_K": null}, "ground_state": {"method": "r²SCAN", "program": "dft", "energy_above_hull_meV_per_atom": 24, "magnetic_order": "none"}, "notes_on_the_results": {"notes": ["The conductivity isn't settled, since in displacements as large as thermal motion's at 600 K the cubic forces are 30.5% of the harmonic ones, and we trust force constants of the lattice at rest only up to 30%. The fitted force constants give no imaginary phonon.", "Its phonons' widths are on average 14.1% of their frequencies, where we trust this perturbation theory only up to 8%. Without four-phonon scattering, whose calculated rates are unsure once they are so high, the mean width would be 8.2%. The solution itself came to 1.79 W/(m K), as a mean over directions. That and the figures below may be far off, and count as no values. In our tests, crystals that were too anharmonic mostly came out at 0.4 to 0.9 times their measured conductivities, but CuI at 4 times. The force constants were fitted to the forces in 118 randomly displaced supercells, without the long-range forces of Born charges, which need a gap.", "By direction, the solution came to 1.78 W/(m K) along a, 1.78 along b and 1.84 along c, and its principal values are 1.74, 1.78 and 1.85. The lowest lies 18° from the normal to b and c.", "The heat capacity is 1.92 MJ/(m³ K). In displacements as large as classical thermal motion's, the cubic forces are 31% of the harmonic ones. The strongest bonds set that figure, which says little of a loosely held atom. Over all the modes, most of which carry little heat, the phonons' widths are on average 14.1% of their frequencies, and would be 8.2% without four-phonon scattering. Four-phonon collisions make 19% of the scattering of those that carry the heat.", "Half of the heat is carried by phonons below 38 cm⁻¹, and nine tenths below 104, in a spectrum that reaches 332. Half is carried by free paths of over 22 nm, in modes that hold 0.61% of the heat capacity. Half is carried by phonons that are faster than 2.1 km/s, and half by those that live longer than 8.7 ps. These medians follow whichever modes still carry the heat, so more scattering can raise them.", "By frequency, in steps of 20 cm⁻¹ from zero, the shares of the heat are 18, 35, 19, 8, 8, 5 and 3%, with 4% above 140. By branch, counted from the lowest at each wavevector, the first 6 carry 38, 19, 20, 1, 1 and 1%, and the other 30 together 21%.", "These are the 8 modes with the largest shares of the heat on this mesh of 810 wavevectors, each with its number of equivalent wavevectors, its frequency, speed and lifetime, and their joint share: branch 1 at q = (0, 1/5, 0), ×2, 13 cm⁻¹, 2.2 km/s, 160 ps, 4.1%; branch 3 at q = (0, 0, 1/9), ×2, 24 cm⁻¹, 4.1 km/s, 36 ps, 3.1%; branch 1 at q = (1/9, 0, −1/9), ×2, 15 cm⁻¹, 2.2 km/s, 120 ps, 2.9%; branch 1 at q = (1/9, 1/5, 0), ×4, 18 cm⁻¹, 2.2 km/s, 67 ps, 2.9%; branch 1 at q = (0, 1/5, 1/9), ×4, 18 cm⁻¹, 2.2 km/s, 64 ps, 2.8%; branch 2 at q = (1/9, 0, −1/9), ×2, 15 cm⁻¹, 2.2 km/s, 97 ps, 2.5%; branch 3 at q = (1/9, 0, 0), ×2, 24 cm⁻¹, 4.1 km/s, 29 ps, 2.5%; branch 3 at q = (0, 1/5, 0), ×2, 24 cm⁻¹, 4.2 km/s, 21 ps, 1.9%. The modes nearest Γ also stand for the longer waves that the mesh misses, so their shares, and those of the lowest frequencies, depend on the mesh. The four-phonon rates are sampled at random, so the lifetime and share of a mode that is scattered mostly that way can be far off.", "It would be 20% higher without four-phonon scattering, the same with one isotope of each element, and the same by relaxation times, which treat every collision as resisting the flow. Tunnelling between modes gives 20% of it, or 0.36 W/(m K), which is left out of the shares of the heat above. Our own correction for the longest sound waves, which phono3py's mesh samples poorly, gives 11% of the conductivity. In grains of 100 nm, whose walls scatter every phonon, it is 1.38 W/(m K), or 77% as much. That includes 0.36 W/(m K) of tunnelling, which was calculated again with the walls' scattering added to the modes' widths. Of the heat in those grains, tunnelling aside, half is carried below 50 cm⁻¹ and nine tenths below 118, and the lowest three branches carry 67%. With tunnelling, the conductivity within such a grain is 1.39 W/(m K) along a, 1.34 along b and 1.42 along c. Tunnelling isn't calculated again for the mean values without four-phonon scattering and with one isotope of each element, but is held at 0.36 W/(m K).", "By the fitted force constants, the lowest optical mode at Γ is 70 cm⁻¹, moving the atoms mostly along b, with 100% of its kinetic energy on Ba (60% on Ba2 and 40% on Ba1); and the lowest mode of the waves that double the cell, at q = (0, 0, 1/2), is 52 cm⁻¹, moving the atoms mostly along a, with 96% of its kinetic energy on Ba (66% on Ba2 and 30% on Ba1). A mode can be low because its atoms are heavy, so these shares needn't show which atom is held most loosely.", "At 600 K its phonons are strongly damped. Heat then also shifts their frequencies, which is left out, and can change the value by a third or more. This cell is nearly made up of copies of a smaller one, whose branches it folds together, so tunnelling's share isn't settled. In our test, on structures that a learned potential relaxed and with its forces, practically pure MgO, Si and AlN in cells of 16 to 64 atoms got 11 to 25% less conductivity than in their own cells, and up to 22% of it counted as tunnelling, against under 1%.", "A separate calculation of its harmonic spectrum, by frozen waves, found no imaginary mode at its own wavevectors.", "The remaining notes are on the crystal's structure and ground state.", "The ground state's Fermi level lies about 0.7 eV above a gap of about 2.4 eV, with 1 electron between them for every 12 atoms."]}, "run_times": {"this_property": ["Drawing of randomly displaced supercells: 2 s on 4 vCPUs (AMD EPYC).", "r²SCAN single point, 122 runs: from 12 s (36 atoms, 24 k-points) to 47 s (60 atoms, 24 k-points) on 16 vCPUs (AMD EPYC), summing to 53 min.", "phono3py and FourPhonon, phonon Boltzmann transport with three-phonon scattering and randomly sampled four-phonon processes, after a fit of force constants to given forces (12 atoms, 810 three-phonon q-points): 6.2 min on 16 vCPUs (AMD EPYC).", "Together these used 16 vCPU-hours."]}}